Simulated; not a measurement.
{"series": "He through sheets with a divacancy", "what_changes": "the sheet", "about": "These values are gathered from the members' own records, and the series may have further members that aren't given here. A pair of members is compared in the methods that have both. The methods disagree on it if two put it in opposite orders, each by more than any stated margin, and it's otherwise too close to tell if one is within that margin. Signs are counted likewise. A percentage is null where the mean size is within the margin. Agreement between methods doesn't show that they're right.", "quantities": [{"quantity": "the highest saddle on the lowest way through that was found, over the free gas and the empty sheet (negative where it's no barrier to a molecule that comes from the gas), in eV", "methods_and_checks": ["Plane-wave PAW DFT in VASP 6.6.1, on a neutral, free-standing sheet. r²SCAN+rVV10 (in TaS₂ and NbS₂, rev-vdW-DF2) relaxed the minima and paths, which the learned potential PET-MAD-S 1.6 proposed, and the other functionals are single points at its structures. Energies are static, with no zero-point terms. This kind missed four of its five marks against measurements, in r²SCAN+rVV10, one of them only for want of two rates. The barriers out of bilayer silica's cage for Ar, Kr and Xe are 1% under, 11% over and 22% over those that we infer from release temperatures on Ru (Zhong et al., Adv. Funct. Mater. 29, 1806583), so their rise from Ar to Xe is 57% too steep. Ten wells on graphene are 19% deeper in all than values scaled from graphite's, and neon's twice as deep. Three wells' heights are within 4%. Of twelve measured limits on rates through perfect sheets, ten are met, and for two we have no rate. We found no measured barrier for a known vacancy, boundary or hole, so those are unchecked. The search can miss a lower path or minimum. Eight random cases were searched again, harder and from another seed: seven gave the same within 2 meV, and one a top 16% higher. In cells 1.8 times as large, three cases on graphene and h-BN had tops and wells within 7%. The other functionals are at the main one's lattice constant, so part of their spread is strain. In graphene and h-BN, RPBE gains about 0.8 eV for each Å by which the sheet's bonds lengthen in all, which can be most of a low barrier, and rev-vdW-DF2 a third of that. On the chalcogenides that turns the relaxations' noise into up to 0.01 eV, or all of helium's well. "], "members": [{"member": "graphene", "r²SCAN+rVV10": 3.0, "HSE06+D3(BJ)": 2.96, "rev-vdW-DF2": 3.06, "RPBE+D3(0)": 3.24}, {"member": "monolayer h-BN", "note": "At the top the sheet's bonds are 0.49 Å shorter in all than when it is empty. By a fit across our cases, that alone raises RPBE+D3(0)'s value by about 0.4 eV, as the sheet isn't at its own lattice constant, so the spread here isn't that of the fully relaxed methods.", "r²SCAN+rVV10": 1.49, "HSE06+D3(BJ)": 1.5, "rev-vdW-DF2": 2.1, "RPBE+D3(0)": 2.02}], "agreement": {"margin": 0.05, "all methods": {"on_each_member's_sign": {"agree": 2, "disagree": 0}, "on_each_pair's_order": {"agree": 1, "disagree": 0}}, "HSE06+D3(BJ) against r²SCAN+rVV10": {"on_each_member's_sign": {"agree": 2, "disagree": 0}, "on_each_pair's_order": {"agree": 1, "disagree": 0}, "mean_difference": -0.015, "mean_absolute_difference_as_percent_of_the_mean_size": 1.1, "mean_absolute_difference_in_changes_between_members_as_percent_of_their_mean_size": 3.3}, "rev-vdW-DF2 against r²SCAN+rVV10": {"on_each_member's_sign": {"agree": 2, "disagree": 0}, "on_each_pair's_order": {"agree": 1, "disagree": 0}, "mean_difference": 0.335, "mean_absolute_difference_as_percent_of_the_mean_size": 14.9, "mean_absolute_difference_in_changes_between_members_as_percent_of_their_mean_size": 36.4}, "RPBE+D3(0) against r²SCAN+rVV10": {"on_each_member's_sign": {"agree": 2, "disagree": 0}, "on_each_pair's_order": {"agree": 1, "disagree": 0}, "mean_difference": 0.385, "mean_absolute_difference_as_percent_of_the_mean_size": 17.1, "mean_absolute_difference_in_changes_between_members_as_percent_of_their_mean_size": 19.2}}}, {"quantity": "the lowest unbonded minimum that was found at the opening before any hump of the way through, from above, over the free gas and the empty sheet (negative where it binds), in eV", "methods_and_checks": ["Plane-wave PAW DFT in VASP 6.6.1, on a neutral, free-standing sheet. r²SCAN+rVV10 (in TaS₂ and NbS₂, rev-vdW-DF2) relaxed the minima and paths, which the learned potential PET-MAD-S 1.6 proposed, and the other functionals are single points at its structures. Energies are static, with no zero-point terms. This kind missed four of its five marks against measurements, in r²SCAN+rVV10, one of them only for want of two rates. The barriers out of bilayer silica's cage for Ar, Kr and Xe are 1% under, 11% over and 22% over those that we infer from release temperatures on Ru (Zhong et al., Adv. Funct. Mater. 29, 1806583), so their rise from Ar to Xe is 57% too steep. Ten wells on graphene are 19% deeper in all than values scaled from graphite's, and neon's twice as deep. Three wells' heights are within 4%. Of twelve measured limits on rates through perfect sheets, ten are met, and for two we have no rate. We found no measured barrier for a known vacancy, boundary or hole, so those are unchecked. The search can miss a lower path or minimum. Eight random cases were searched again, harder and from another seed: seven gave the same within 2 meV, and one a top 16% higher. In cells 1.8 times as large, three cases on graphene and h-BN had tops and wells within 7%. The other functionals are at the main one's lattice constant, so part of their spread is strain. In graphene and h-BN, RPBE gains about 0.8 eV for each Å by which the sheet's bonds lengthen in all, which can be most of a low barrier, and rev-vdW-DF2 a third of that. On the chalcogenides that turns the relaxations' noise into up to 0.01 eV, or all of helium's well. "], "members": [{"member": "graphene", "r²SCAN+rVV10": -0.016, "HSE06+D3(BJ)": -0.021, "rev-vdW-DF2": -0.022, "RPBE+D3(0)": -0.027}, {"member": "monolayer h-BN", "r²SCAN+rVV10": -0.014, "HSE06+D3(BJ)": -0.019, "rev-vdW-DF2": -0.02, "RPBE+D3(0)": -0.024}], "agreement": {"margin": 0.02, "all methods": {"on_each_member's_sign": {"agree": 0, "disagree": 0, "too_close_to_tell": 2}, "on_each_pair's_order": {"agree": 0, "disagree": 0, "too_close_to_tell": 1}}, "HSE06+D3(BJ) against r²SCAN+rVV10": {"on_each_member's_sign": {"agree": 0, "disagree": 0, "too_close_to_tell": 2}, "on_each_pair's_order": {"agree": 0, "disagree": 0, "too_close_to_tell": 1}, "mean_difference": -0.005, "mean_absolute_difference_as_percent_of_the_mean_size": null, "mean_absolute_difference_in_changes_between_members_as_percent_of_their_mean_size": null}, "rev-vdW-DF2 against r²SCAN+rVV10": {"on_each_member's_sign": {"agree": 0, "disagree": 0, "too_close_to_tell": 2}, "on_each_pair's_order": {"agree": 0, "disagree": 0, "too_close_to_tell": 1}, "mean_difference": -0.006, "mean_absolute_difference_as_percent_of_the_mean_size": null, "mean_absolute_difference_in_changes_between_members_as_percent_of_their_mean_size": null}, "RPBE+D3(0) against r²SCAN+rVV10": {"on_each_member's_sign": {"agree": 0, "disagree": 0, "too_close_to_tell": 2}, "on_each_pair's_order": {"agree": 0, "disagree": 0, "too_close_to_tell": 1}, "mean_difference": -0.0105, "mean_absolute_difference_as_percent_of_the_mean_size": null, "mean_absolute_difference_in_changes_between_members_as_percent_of_their_mean_size": null}}}]}